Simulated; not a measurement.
{"formula": "BeO", "space_group": "P6_3mc", "property": "the optical frequencies, with the atoms that move in each", "method": {"name": "lattice dynamics at Γ, starting from the crystal as relaxed in PBE+D3", "program": "our DFT code", "run_in": "PBE+D3", "as_run": ["Our DFT code calculated the vibrations at Γ by perturbation theory in PBE+D3, for the relaxed crystal."], "in_general": "The harmonic frequencies at the zone centre of the primitive cell are calculated in the ground state's own method and magnetic order, for a metal or an insulator. They leave out the longitudinal shift, anharmonicity and the rest of the zone, so they can't show that a crystal is stable. Against 15 or more crystals' measurements, r²SCAN's and HSE06's highest frequency was typically 2 or 3% off, more if soft. Our DFT code gives the force constants, or VASP the forces on displaced atoms, from which our own scripts take them. The scripts impose the crystal's symmetry and the acoustic sum rule, and find the modes."}, "notes": ["Our DFT code calculated the vibrations at Γ by perturbation theory in PBE+D3, for the relaxed crystal."], "structure": {"cell": {"a": 2.69, "c": 4.37}, "sites": [["Be", "2b", "1/3", "2/3", 0], ["O", "2b", "1/3", "2/3", 0.3777]], "relaxed_in": "PBE+D3", "starting_structure": "a measured one from the Crystallography Open Database"}, "values": {"lowest_optical_vibration_at_Γ_in_cm⁻¹": 328, "highest_vibration_at_Γ_without_the_longitudinal_shift_in_cm⁻¹": 877}, "notes_on_the_results": {"notes": ["Optical vibrations at Γ in cm⁻¹, each with the element that has the largest share of its kinetic energy: 328 (×2, 67% O), 691 (64% Be), 695 (×2, 67% Be), 717 (96% O), 732 (×2, 64% Be), 877 (96% Be). In a polar crystal these are the transverse frequencies.", "Each element's frequency in cm⁻¹, if one of its atoms moved in every primitive cell, all in step, with the other atoms held, as a root mean square over sites and directions: Be 641 and O 508. That leaves out the forces between an atom and its own copies, the nearest 2.7 Å away, so an atom that moved alone could be far faster. The root mean square of all the frequencies at Γ, with the three acoustic ones as zero, is 578 cm⁻¹."]}, "run_times": {"this_calculation": ["Our DFT code, PBE+D3 DFPT Γ-point phonons with their ground state (4 atoms, 486 k-points): 11 s on 4 vCPUs (Intel Xeon)."]}}